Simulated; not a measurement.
{"formula": "GeSe2", "space_group": "Fdd2", "property": "point defect", "of": {"defect": "As on Ge's site", "site": ["Ge", "16b", 0.1235, 0.1383, -0.0163]}, "method": {"name": "r²SCAN+rVV10 supercell at one k-point, searched from several starting structures in PBEsol, corrected for its size, and set against HSE06's band edges", "program": "VASP 6.6.1, with our DFT code for the band edges and the permittivity, and pydefect 0.10.1 for the correction", "known_error": "Twenty donors' levels were 0.15 eV from measured ones on average, but the seven deeper than 0.1 eV were 0.4 off and the worst 1.4; formation energies were 0.5 eV off for Schottky and Frenkel pairs, nearly all in halides, and a like calculation of neutral oxygen vacancies was 0.8 eV off."}, "notes": ["Charges from +1 to −1 were calculated, in a supercell of 54 atoms whose images lie 12.4 Å apart. There, at one mean-value k-point, away from Γ, VASP relaxed eleven defect structures with PBEsol, and then, with r²SCAN+rVV10, the best at each charge that the defect held. A relaxation stops, often at its first step in the second functional, once it is predicted to gain under 4 meV more in the first or 8 meV in the second, and that gain is counted. One that runs out of steps may have up to 50 meV left. The size correction (after Kumagai and Oba) uses a static permittivity of 6.5 to 9.6 by axis. Of two sites it is on the one that is lowest at a charge of +1, by 0.06 eV in PBEsol. Its other charges were started only there, and on another site its levels may differ.", "The remaining notes are on the crystal's structure and ground state.", "The gap in r²SCAN+rVV10 is typically 20 to 30% too narrow, by our tests."], "caution": "Some of these results are doubtful; see the notes after them.", "values": {"host_band_gap_eV": 2.48, "stable_charges": [1, 0, -1], "transition_levels": [{"charges": "+1/0", "above_valence_band_eV": 1.26, "below_conduction_band_eV": 1.23}, {"charges": "0/-1", "above_valence_band_eV": 1.41, "below_conduction_band_eV": 1.07}], "formation_energy_with_fermi_level_at_valence_band_top_eV": {"+1": -0.29, "0": 0.97, "-1": 2.38}, "formation_energy_with_fermi_level_in_mid_gap_eV": 0.95, "growth_for_these_energies": {"favours_the_defect": "most", "chemical_potentials_from_elements_at_0_K_eV": {"As": -0.27, "Ge": -0.78}, "in_equilibrium_with": ["solid Ge₄Se₉ from the Materials Project", "solid As₂Se₃ from the Materials Project"]}, "unpaired_electrons": {"+1": 0, "0": 1, "-1": 0}, "capture_of_a_carrier": {"charge_before": 0, "captures": "hole", "zero_phonon_line_eV": 1.26, "relaxation_energy_eV": 0.53, "mean_phonon_energy_meV": 16, "huang_rhys_factor": 32.8, "classical_barrier_to_nonradiative_capture_eV": 0.25, "emission_peak_if_radiative_eV": 0.72, "emission_width_at_300_K_eV": 0.4}}, "structure": {"cell": {"a": 12.382, "b": 23.671, "c": 7.163}, "sites": [["Ge", "8a", 0, 0, 0], ["Ge", "16b", 0.1235, 0.1383, -0.0163], ["Se", "16b", 0.0484, 0.0746, 0.2051], ["Se", "16b", 0.0579, 0.1288, 0.6748], ["Se", "16b", 0.0866, 0.2306, 0.0891]], "relaxed_in": "r²SCAN+rVV10", "starting_structure": "a calculated one from the Materials Project"}, "ground_state": {"method": "r²SCAN+rVV10", "program": "our DFT code", "energy_above_hull_meV_per_atom": 11, "magnetic_order": "none"}, "notes_on_the_results": {"notes": ["Aligned by the mean electrostatic potential, HSE06's valence-band top lies 0.34 eV below r²SCAN+rVV10's, and its conduction-band bottom 0.31 eV above r²SCAN+rVV10's, whose gap is 1.83 eV with the supercell's settings. Unless it is said below, a deep level stays put while those edges move, so its depth changes by that edge's shift.", "At a charge of +1, it has 4 Se at 2.38 to 2.67 Å, where Ge had 4 Se at 2.36 Å, and lies 0.3 Å off the site, and one Se atom has moved 1.3 Å off its site. At a charge of 0, with one unpaired electron and 56% of the atoms' spin on two Se, it has 4 Se at 2.41 to 2.65 Å, where Ge had 4 Se at 2.36 Å, and one Se atom has moved 1.1 Å off its site. At a charge of −1, it has 3 Se at 2.43 Å, where Ge had 4 Se at 2.36 Å (of which 1 Se is now 3.18 Å away), and lies 0.3 Å off the site, and 2 Se atoms have moved 0.9 to 1.0 Å off their sites.", "At a charge of 0 the defect can capture a hole from the valence-band top, which frees 1.26 eV. The atoms then move, by 7.1 amu^½ Å in mass-weighted distance, and give 0.53 eV to phonons, so the emission peaks at 0.72 eV. Of that relaxation, 0.08 eV is the correction for the cell's size, mostly for the ions' polarisation beyond it. The motion and its forces are only those within the cell. By the forces that set off that motion, the phonons' mean energy is 16 meV, and so the Huang–Rhys factor is 33. That makes the band 0.22 eV wide at half its height in the cold, and 0.40 eV at 300 K. The two states' parabolas cross 0.25 eV up, which is the classical barrier to capture without light. Any error in HSE06's gap passes into these energies. Stiff modes rule the phonons' mean energy, so the Huang–Rhys factor is a lower bound. In our tests in GaN, this method's emission peaks were 0.15 to 0.9 eV too low.", "With the Fermi level less than 0.29 eV above the valence-band top, or less than 0.10 eV below the conduction-band bottom, its energy is below zero, so it would form until it had pushed the Fermi level back.", "The charge 0 is stable by only 0.08 eV, which is within this method's error, so it may not be stable at all. Only the nearest neighbours are listed, so longer bonds may be left out. HSE06 often makes so wide a gap too narrow, by a few tenths of an eV or, in the widest, by over 2 eV, so levels may lie further from one edge or both than is given, and one just inside the true gap may be missed. The edges' error also passes into the formation energies of charged states, and of those with a shallow or localised carrier.", "The remaining notes are on the crystal's structure and ground state.", "The crystal lies 11 meV per atom above another structure of this formula, one from the Materials Project in space group I-42d."]}, "run_times": {"this_property": ["Our DFT code, r²SCAN single point, 2 runs (18 atoms): 23 s (21 k-points) and 60 s (81 k-points) on 4 vCPUs (Intel Xeon 6975P-C).", "Our DFT code, r²SCAN single point with band energies, 5 runs (18 atoms): from 23 s (21 k-points, bands at 10 k-points) to 1.7 min (63 k-points, bands at 4 k-points) on 4 vCPUs, summing to 4.9 min.", "Our DFT code, HSE06 single point with band energies (18 atoms, 21 k-points, bands at 3 k-points): 3.7 min on 16 vCPUs (AMD EPYC).", "Our DFT code, r²SCAN DFPT Γ-point phonons, permittivity and Born charges with their ground state (18 atoms, 32 k-points, further k-points of its own for the field's response): 9.2 min on 4 vCPUs (AMD EPYC).", "pydefect, finite-size charge corrections, 12 runs: 1 to 2 s each on 4 vCPUs, summing to 23 s.", "Its runs, timed or not, include those on the perfect crystal, and any on an element, but not those behind its hull of competing phases."]}}